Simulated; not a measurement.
{"formula": "MnPd6Te", "space_group": "P4/mmm", "property": "magnetic ground state among collinear orders", "method": {"name": "r²SCAN", "program": "dft", "known_error": "On metals of V to Ni other than oxides and halides in our tests, it told rightly whether a magnet has a net moment or is an antiferromagnet in 82 of 96, made strong magnets' net moments 14% too large on average, and gave moments to 13 of 22 that have no magnetic order. Its competing phases and elements may have used any of our builds. Put on one zero, their energies agreed within 0.13 meV per atom in nine of ten, but about one magnetic run in fifty ended in another state."}, "notes": ["The moments are spins alone, and a site's is that within a sphere whose radius is about 0.4 of its atom's shortest bond.", "A label such as Pd1 counts that element's sites, in the structure's order.", "The values with spin–orbit coupling rest on a further run, with no atom moved and the spins started along c. All the others leave it out.", "Plain r²SCAN's moments in the antiferromagnetic metals that we tested were about right where the measured ones are large, but 1 to 2 μB too high where those are about 2 μB or less. Plain r²SCAN also gives moments, small or large, to many metals that have no magnetic order."], "caution": "Some of these results are doubtful; see the notes after them.", "structure": {"cell": {"a": 3.979, "c": 7.963}, "sites": [["Mn", "1a", 0, 0, 0], ["Pd", "1c", 0.5, 0.5, 0], ["Pd", "1d", 0.5, 0.5, 0.5], ["Pd", "4i", 0, 0.5, 0.2419], ["Te", "1b", 0, 0, 0.5]], "relaxed_in": "r²SCAN", "starting_structure": "a calculated one from the Alexandria database"}, "values": {"magnetic_order": "antiferromagnetic", "kind_of_order_is_decided_in_this_method": true, "net_moment_μB_per_formula_unit": 0.0, "site_moments_μB": {"Mn": [4.24, -4.24], "Pd1": [0.13, -0.13], "Pd3": [0.08, -0.08]}, "with_spin_orbit": {"sizes_of_spin_moments_μB": {"Mn": 4.24}}, "without_it_on_the_same_k_points": {"sizes_of_spin_moments_μB": {"Mn": 4.24}}, "list_of_orders": [{"order": "the ground state's order (spins opposed in none of the Mn–Mn pairs at 3.98 Å and all at 7.96 Å)", "energy_meV_per_magnetic_atom": -8.3}, {"order": "parallel spins", "energy_meV_per_magnetic_atom": 0}, {"order": "spins opposed in half of the Mn–Mn pairs at 3.98 Å and all at 7.96 Å", "energy_meV_per_magnetic_atom": 6.7}, {"order": "spins opposed in half of the Mn–Mn pairs at 3.98 Å and none at 7.96 Å", "energy_meV_per_magnetic_atom": 8.4}, {"order": "spins opposed in all of the Mn–Mn pairs at 3.98 Å and all at 7.96 Å", "energy_meV_per_magnetic_atom": 19.7}]}, "ground_state": {"method": "r²SCAN", "program": "dft", "energy_above_hull_meV_per_atom": 51}, "notes_on_the_results": {"notes": ["By their coarse meshes of k-points, the list's energies can be several meV off.", "Spins are parallel out to 5.63 Å, and opposed in 1/3 of the Mn–Mn pairs at 7.96 Å and in half at 8.90 Å. The spins form alternating (001) layers, 8.0 Å apart.", "This is the lowest state found from six collinear starts. The list's distances and energies, per Mn, are from rougher runs with fewer k-points, on the structure relaxed from parallel spins. With the full k-points, and relaxed only where that promised a gain, this state lies 9.8 meV per Mn below parallel spins. Relaxing this order promised next to no gain, so its structure is the one to which the parallel start relaxed. The list leaves out further states, from +43 up."]}}